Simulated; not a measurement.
{"formula": "Na5TlF8", "space_group": "I-4", "property": "lattice thermal conductivity", "of": {"temperature_K": 600}, "method": {"name": "the phonons' Boltzmann equation with three-phonon, four-phonon and isotope scattering, and wave-like tunnelling between branches, on forces from r²SCAN", "program": "The DFT code, phono3py 4.13 and FourPhonon 1.3, with our own scripts for the force constants", "known_error": "In our tests near 300 K, some in PBEsol, crystals that were too anharmonic for this method or had imaginary modes came out at 0.3 to 4 times the measured value."}, "notes": ["The crystal is taken as perfectly ordered, and any mixing of its elements on one kind of site, as in a solid solution, would usually lower the conductivity, and greatly if their masses differ widely.", "An element's sites are numbered in the order in which the structure lists them.", "Wavevectors q are in the reciprocal axes of the conventional cell.", "The vibrations are calculated without spin–orbit coupling, which can shift them with such heavy atoms.", "The remaining notes are on the crystal's structure and ground state.", "The gap of a halide in r²SCAN is typically 25 to 35% too narrow, by our tests."], "caution": "Some of these results are doubtful; see the notes after them.", "structure": {"cell": {"a": 6.932, "c": 6.892}, "sites": [["Na", "2a", 0, 0, 0], ["Na", "8g", 0.1086, 0.2524, 0.636], ["Tl", "2c", 0, 0.5, 0.25], ["F", "8g", 0.058, 0.3217, 0.9592], ["F", "8g", 0.0612, 0.1941, 0.3166]], "relaxed_in": "r²SCAN", "starting_structure": "a calculated one from the Alexandria database"}, "values": {"conductivity_W_per_m_K": null}, "ground_state": {"method": "r²SCAN", "program": "dft", "energy_above_hull_meV_per_atom": 19, "magnetic_order": "none"}, "notes_on_the_results": {"notes": ["The conductivity isn't settled, since in displacements as large as thermal motion's at 600 K the cubic forces are 36.9% of the harmonic ones, and we trust force constants of the lattice at rest only up to 30%. The fitted force constants give no imaginary phonon.", "Its phonons' widths are on average 24.9% of their frequencies, counting none as over 100%, where we trust this perturbation theory only up to 8%. Without four-phonon scattering, whose calculated rates are unsure once they are so high, the mean width would be 13.5%. The solution itself came to 0.97 W/(m K), as a mean over directions. That and the figures below may be far off, and count as no values. In our tests, crystals that were too anharmonic mostly came out at 0.4 to 0.9 times their measured conductivities, but CuI at 4 times. The force constants were fitted to the forces in 100 randomly displaced supercells, with Born charges found by perturbation theory with r²SCAN.", "By direction, the solution came to 0.97 W/(m K) in the plane of a and b, and 0.98 along c.", "The heat capacity is 3.41 MJ/(m³ K). In displacements as large as classical thermal motion's, the cubic forces are 37% of the harmonic ones. The strongest bonds set that figure, which says little of a loosely held atom. Over all the modes, most of which carry little heat, the phonons' widths are on average 24.9% of their frequencies, and would be 13.5% without four-phonon scattering. Four-phonon collisions make 36% of the scattering of those that carry the heat.", "Half of the heat is carried by phonons below 50 cm⁻¹, and nine tenths below 264, in a spectrum that reaches 428. Half is carried by free paths of over 0.98 nm, in modes that hold 1.3% of the heat capacity. Half is carried by phonons that are faster than 1.7 km/s, and half by those that live longer than 0.48 ps. These medians follow whichever modes still carry the heat, so more scattering can raise them.", "By frequency, in steps of 50 cm⁻¹ from zero, the shares of the heat are 49, 15, 6, 6, 12, 4 and 3%, with 4% above 350. By branch, counted from the lowest at each wavevector, the first 6 carry 24, 22, 16, 1, 1 and 1%, and the other 36 together 35%.", "These are the 8 modes with the largest shares of the heat on this mesh of 686 wavevectors, each with its number of equivalent wavevectors, its frequency, speed and lifetime, and their joint share: branch 3 at q = (1/7, 0, 1/7), ×8, 40 cm⁻¹, 3.9 km/s, 1.2 ps, 3.8%; branch 3 at q = (1/7, 0, 0), ×4, 31 cm⁻¹, 4.3 km/s, 1.3 ps, 3.0%; branch 2 at q = (1/7, 0, 0), ×4, 15 cm⁻¹, 2.2 km/s, 5.0 ps, 2.9%; branch 2 at q = (1/7, 0, 1/7), ×8, 28 cm⁻¹, 2.7 km/s, 1.9 ps, 2.9%; branch 1 at q = (1/7, 0, 1/7), ×8, 19 cm⁻¹, 2.1 km/s, 2.8 ps, 2.5%; branch 3 at q = (0, 0, 1/7), ×2, 34 cm⁻¹, 4.8 km/s, 1.8 ps, 2.5%; branch 3 at q = (1/7, 1/7, 1/7), ×8, 47 cm⁻¹, 3.6 km/s, 0.83 ps, 2.0%; branch 1 at q = (1/7, 0, 0), ×4, 11 cm⁻¹, 1.6 km/s, 5.2 ps, 1.6%. The modes nearest Γ also stand for the longer waves that the mesh misses, so their shares, and those of the lowest frequencies, depend on the mesh. The four-phonon rates are sampled at random, so the lifetime and share of a mode that is scattered mostly that way can be far off.", "It would be 15% higher without four-phonon scattering, the same with one isotope of each element, and the same by relaxation times, which treat every collision as resisting the flow. Tunnelling between modes gives 77% of it, or 0.74 W/(m K), which is left out of the shares of the heat above. Our own correction for the longest sound waves, which phono3py's mesh samples poorly, gives 3% of the conductivity. In grains of 100 nm, whose walls scatter every phonon, it is 0.97 W/(m K), or 100% as much. That includes 0.74 W/(m K) of tunnelling, which was calculated again with the walls' scattering added to the modes' widths. Of the heat in those grains, tunnelling aside, half is carried below 52 cm⁻¹ and nine tenths below 268, and the lowest three branches carry 61%. Tunnelling isn't calculated again for the mean values without four-phonon scattering and with one isotope of each element, but is held at 0.74 W/(m K).", "By the fitted force constants, the lowest optical mode at Γ is 81 cm⁻¹, with 50% of its kinetic energy on F (26% on F2 and 23% on F1) and 46% on Na (35% on Na2 and 12% on Na1); and the lowest mode of the waves that double the cell, at q = (1/2, 1/2, 0), is 47 cm⁻¹, moving the atoms mostly along c, with 58% of its kinetic energy on Tl, 27% on F (14% on F1 and 13% on F2) and 15% on Na (14% on Na2). A mode can be low because its atoms are heavy, so these shares needn't show which atom is held most loosely.", "At 600 K its phonons are strongly damped. Heat then also shifts their frequencies, which is left out, and can change the value by a third or more.", "A separate calculation of its harmonic spectrum, by frozen waves, found no imaginary mode at its own wavevectors."]}, "run_times": {"this_property": ["Drawing of randomly displaced supercells: 2 s on 4 vCPUs (AMD EPYC).", "r²SCAN single point, 62 runs: from 7 s (42 atoms, 4 k-points) to 31 s (70 atoms, 4 k-points) on 4 vCPUs, summing to 17 min.", "r²SCAN single point, 42 runs: from 5 s to 15 s (both of those: 56 atoms, 2×2×2 k-mesh) on 16 vCPUs, summing to 5.9 min.", "r²SCAN DFPT permittivity and Born charges with their ground state (14 atoms, 4×4×4 k-mesh, further k-points of its own for the field's response): 10 s on 16 vCPUs (AMD EPYC).", "phono3py and FourPhonon, phonon Boltzmann transport with three-phonon scattering and randomly sampled four-phonon processes, after a fit of force constants to given forces (14 atoms, 686 three-phonon q-points): 4.7 min on 16 vCPUs (Intel Xeon).", "Together these used 4.0 vCPU-hours."]}}